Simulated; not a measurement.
{"formula": "K2MnZr3S8", "space_group": "R3m", "property": "orbital make-up of the electronic states", "method": {"name": "r²SCAN+rVV10, with Löwdin's projections of the states", "program": "our DFT code", "known_error": "In our tests on 61 crystals, our DFT code and VASP agreed within 0.05 eV on a centre and 1 point on a share nine times in ten, but another choice of orbitals often changes a share by 10 to 60% of itself, and typically moves a centre by 0.1 eV, or by 0.3 for an early metal's d and 0.7 for a metal's p."}, "notes": ["Our DFT code projects the states on free atoms' orbitals, made orthogonal by Löwdin's method, and our own script averages over energy, so counts and shares are approximate.", "A shell's centre is the mean energy of the middle 80% of its filled states, over all its element's atoms, and its marks are the means around their 10% and 90% points. Its count includes its share of the bonds, so a formally empty shell has one too.", "Energies are from the valence-band top, and states are counted down to −12 eV, or −17 for K 3p, Zr 4d and S 3p. A shell may have gaps between its marks, so its centre is a mean and needn't be a level. Weight in a distant band can pull a mark far out, and the centre too.", "The shares of the highest filled and the lowest empty state are means over any states that are degenerate with them. Those within 0.3 eV can differ, since a flatter band nearby can outweigh that state.", "The rest of the states lies in shells that aren't named, such as most elements' outer s, or in no orbital, as between the atoms. Most metals' empty p shells aren't projected on, so their neighbours' counts and shares take in part of that weight.", "The remaining notes are on the crystal's structure and ground state.", "Without a U, the gap in r²SCAN+rVV10 of a compound with moments on an open d shell can be several times too narrow.", "r²SCAN+rVV10 can choose the wrong magnetic order, or give one to a crystal that really has none."], "values": {"filled_shells": {"K 3p": {"electrons_per_atom": 6.0, "centre_eV": -13.97, "lower_mark_eV": -14.1, "upper_mark_eV": -13.6}, "Mn 3d": {"electrons_per_atom": 5.3, "centre_eV": -2.62, "lower_mark_eV": -4.0, "upper_mark_eV": -0.6}, "Zr 4d": {"electrons_per_atom": 2.6, "centre_eV": null, "lower_mark_eV": null, "upper_mark_eV": -2.2}, "S 3p": {"electrons_per_atom": 4.8, "centre_eV": -2.85, "lower_mark_eV": -4.3, "upper_mark_eV": -1.4}}, "shares_within_0.3_eV_of_the_valence_band_top_percent": {"S 3p": 57, "Mn 3d": 32, "Zr 4d": 7, "the rest": 4}, "shares_within_0.3_eV_of_the_conduction_band_bottom_percent": {"Zr 4d": 76, "S 3p": 15, "Mn 3d": 1, "the rest": 8}, "shares_of_the_highest_filled_state_percent": {"S 3p": 57, "Mn 3d": 30, "Zr 4d": 10, "the rest": 2}, "shares_of_the_lowest_empty_state_percent": {"Zr 4d": 80, "S 3p": 13, "Mn 3d": 1, "the rest": 7}}, "structure": {"cell": {"a": 7.421, "c": 23.471}, "sites": [["K", "3a", 0, 0, 0], ["K", "3a", 0, 0, 0.3486], ["Mn", "3a", 0, 0, 0.5045], ["Zr", "9b", 0.1642, 0.8358, 0.8321], ["S", "3a", 0, 0, 0.2243], ["S", "3a", 0, 0, 0.769], ["S", "9b", 0.165, 0.835, 0.1055], ["S", "9b", 0.1698, 0.8302, 0.5608]], "relaxed_in": "r²SCAN+rVV10", "starting_structure": "a calculated one from the Alexandria database"}, "ground_state": {"method": "r²SCAN+rVV10", "program": "our DFT code", "energy_above_hull_meV_per_atom": 21, "magnetic_order": "antiferromagnetic"}, "notes_on_the_results": {"notes": ["Part of Zr 4d lies far down, among the s bands, which pull its lower mark down to −10.7 eV, and can pull its centre too, which comes out at −4.03 eV, so neither is given as a value.", "The highest energy at which K 3p holds most of the states is −13.88 eV, and the next band begins 0.20 eV above that."]}, "run_times": {"this_property": ["Our DFT code, r²SCAN+rVV10 single point with density of states (28 atoms, 75 k-points, 405-point k-mesh for the density of states, spin-polarised): 6.8 min on 16 vCPUs (Intel Xeon)."]}}